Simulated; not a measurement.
{"material": "amorphous Ba₀.₇Si₀.₃O₀.₉₅N₀.₂₄ on GaN", "family": "amorphous insulators on GaN and silicon carbide", "design": {"channel": "GaN", "host": "Ba", "guest": "Si", "share": 0.3, "nitrogen": 0.2}, "what": "one periodic stack of amorphous Ba₀.₇Si₀.₃O₀.₉₅N₀.₂₄ and GaN(0001), with two interfaces", "formula": "Ba35Ga120H18N134O53Si15", "method": "Quenched from the melt with the learned potential PET-MAD, and partly relaxed in r²SCAN with the channel's inner planes held. The barriers use this stack's line-up, HSE06 edges for the channel, and dielectric-dependent PBE0 edges for the vibrating glass. The channel is two mirrored halves, whose backs are capped with hydrogen and face each other across a gap.", "check_against_measurements": {"summary": "Barriers for holes were compared with 18 photoemission values from three groups, mostly of simple oxides on GaN. A change of insulator within one group's values was 0.63 eV off, against 1.03 eV for predicting no change, but among the metal oxides alone it was hardly better than predicting no change. Barriers for electrons failed the same check (1.6 eV off, no better than no change), and oxynitrides, the interface's own dipole and the other properties are unchecked.", "properties": {"barrier for holes": {"bar": "missed, with an error in a change of 0.63 eV, where 0.5 was allowed and predicting no change gives 1.03", "least_change_taken_as_resolved": "0.65 eV"}}, "failed": {"barrier for electrons": "an error in a change of 1.63 eV, against a bar of 0.50 and 1.60 for predicting no change"}}, "known_limit": "Against 12 measured cases on GaN and SiC, ten of this method's conduction edges were within about 0.8 eV, as often high as low. MgO's was about 3 eV too low, and that of an oxide of Al and Ti 1.5 eV too high. So a change in the barrier for electrons between insulators was no better than predicting none.", "caveats": ["By our own rule, a cell is partly crystallised if its cations' strongest Bragg peak is over half a perfect crystal's. Glassy ones have 0.15 to 0.4 of it, and some lie between.", "The hybrid's gaps of these glasses can miss those of real films by about 2 eV either way. Silica's is 9.9 eV against a measured 8.9 (Afanas'ev and Stesmans, 2000), and MgO's barriers on GaN are 2.3 eV for holes and 0.1 for electrons, against a measured 1.2 and 2.8 (Supardan and colleagues, 2019)."], "quench_ps": 13.8, "partly_crystallised": false, "strongest_bragg_peak_of_the_cations": 0.191, "barriers_ev": {"electrons": 0.842, "holes": -0.083}, "r2scan_gap_at_one_k_point_ev": 0.691, "largest_force_left_ev_angstrom": 0.222, "structure_from_learned_potential": {"lattice_angstrom": [[9.567, 5.524, 0.0], [-9.567, 5.524, 0.0], [0.0, 0.0, 54.508]], "sites_fractional": [["Ga", 0.9987, 0.5077, 0.5144], ["Ga", 0.1627, 0.8528, 0.5148], ["Ga", 0.0166, 0.0023, 0.514], ["Ga", 0.1887, 0.3443, 0.5131], ["Ga", 0.3305, 0.6745, 0.5162], ["Ga", 0.309, 0.1435, 0.5136], ["Ga", 0.4753, 0.4816, 0.5134], ["Ga", 0.6703, 0.8381, 0.516], ["Ga", 0.5003, 0.0059, 0.5165], ["Ga", 0.6685, 0.3321, 0.5152], ["Ga", 0.8248, 0.6613, 0.5134], ["Ga", 0.8558, 0.1722, 0.5175], ["N", 0.164, 0.679, 0.5046], ["N", 0.338, 0.9986, 0.501], ["N", 0.1657, 0.1737, 0.5004], ["N", 0.3348, 0.5163, 0.5004], ["N", 0.5027, 0.8391, 0.5046], ["N", 0.4921, 0.3202, 0.5047], ["N", 0.6531, 0.6573, 0.5049], ["N", 0.8428, 0.001, 0.5039], ["N", 0.6789, 0.1689, 0.5054], ["N", 0.8289, 0.4975, 0.5021], ["N", 0.9877, 0.8252, 0.5013], ["N", 0.0139, 0.345, 0.5045], ["Ga", 0.167, 0.6689, 0.4679], ["Ga", 0.3345, 0.9994, 0.4662], ["Ga", 0.1663, 0.1674, 0.4656], ["Ga", 0.3333, 0.5025, 0.4658], ["Ga", 0.5, 0.834, 0.4682], ["Ga", 0.4993, 0.331, 0.4676], ["Ga", 0.6646, 0.666, 0.4677], ["Ga", 0.8348, 0.0004, 0.4678], ["Ga", 0.6684, 0.1662, 0.4684], ["Ga", 0.8329, 0.4996, 0.4666], ["Ga", 0.9988, 0.8322, 0.4663], ["Ga", 0.0016, 0.3345, 0.4678], ["N", 0.0, 0.5, 0.4554], ["N", 0.1667, 0.8333, 0.4554], ["N", 0.0, 0.0, 0.4554], ["N", 0.1667, 0.3333, 0.4554], ["N", 0.3333, 0.6667, 0.4554], ["N", 0.3333, 0.1667, 0.4554], ["N", 0.5, 0.5, 0.4554], ["N", 0.6667, 0.8333, 0.4554], ["N", 0.5, 0.0, 0.4554], ["N", 0.6667, 0.3333, 0.4554], ["N", 0.8333, 0.6667, 0.4554], ["N", 0.8333, 0.1667, 0.4554], ["Ga", 0.0, 0.5, 0.4194], ["Ga", 0.1667, 0.8333, 0.4194], ["Ga", 0.0, 0.0, 0.4194], ["Ga", 0.1667, 0.3333, 0.4194], ["Ga", 0.3333, 0.6667, 0.4194], ["Ga", 0.3333, 0.1667, 0.4194], ["Ga", 0.5, 0.5, 0.4194], ["Ga", 0.6667, 0.8333, 0.4194], ["Ga", 0.5, 0.0, 0.4194], ["Ga", 0.6667, 0.3333, 0.4194], ["Ga", 0.8333, 0.6667, 0.4194], ["Ga", 0.8333, 0.1667, 0.4194], ["N", 0.1667, 0.6667, 0.4077], ["N", 0.3333, 1.0, 0.4077], ["N", 0.1667, 0.1667, 0.4077], ["N", 0.3333, 0.5, 0.4077], ["N", 0.5, 0.8333, 0.4077], ["N", 0.5, 0.3333, 0.4077], ["N", 0.6667, 0.6667, 0.4077], ["N", 0.8333, 1.0, 0.4077], ["N", 0.6667, 0.1667, 0.4077], ["N", 0.8333, 0.5, 0.4077], ["N", 0.0, 0.8333, 0.4077], ["N", 1.0, 0.3333, 0.4077], ["Ga", 0.1667, 0.6667, 0.3718], ["Ga", 0.3333, 1.0, 0.3718], ["Ga", 0.1667, 0.1667, 0.3718], ["Ga", 0.3333, 0.5, 0.3718], ["Ga", 0.5, 0.8333, 0.3718], ["Ga", 0.5, 0.3333, 0.3718], ["Ga", 0.6667, 0.6667, 0.3718], ["Ga", 0.8333, 1.0, 0.3718], ["Ga", 0.6667, 0.1667, 0.3718], ["Ga", 0.8333, 0.5, 0.3718], ["Ga", 0.0, 0.8333, 0.3718], ["Ga", 1.0, 0.3333, 0.3718], ["N", 0.0, 0.5, 0.3601], ["N", 0.1667, 0.8333, 0.3601], ["N", 0.0, 0.0, 0.3601], ["N", 0.1667, 0.3333, 0.3601], ["N", 0.3333, 0.6667, 0.3601], ["N", 0.3333, 0.1667, 0.3601], ["N", 0.5, 0.5, 0.3601], ["N", 0.6667, 0.8333, 0.3601], ["N", 0.5, 0.0, 0.3601], ["N", 0.6667, 0.3333, 0.3601], ["N", 0.8333, 0.6667, 0.3601], ["N", 0.8333, 0.1667, 0.3601], ["Ga", 0.0, 0.5, 0.3242], ["Ga", 0.1667, 0.8333, 0.3242], ["Ga", 0.0, 0.0, 0.3242], ["Ga", 0.1667, 0.3333, 0.3242], ["Ga", 0.3333, 0.6667, 0.3242], ["Ga", 0.3333, 0.1667, 0.3242], ["Ga", 0.5, 0.5, 0.3242], ["Ga", 0.6667, 0.8333, 0.3242], ["Ga", 0.5, 0.0, 0.3242], ["Ga", 0.6667, 0.3333, 0.3242], ["Ga", 0.8333, 0.6667, 0.3242], ["Ga", 0.8333, 0.1667, 0.3242], ["N", 0.1667, 0.6667, 0.3124], ["N", 0.3333, 1.0, 0.3124], ["N", 0.1667, 0.1667, 0.3124], ["N", 0.3333, 0.5, 0.3124], ["N", 0.5, 0.8333, 0.3124], ["N", 0.5, 0.3333, 0.3124], ["N", 0.6667, 0.6667, 0.3124], ["N", 0.8333, 1.0, 0.3124], ["N", 0.6667, 0.1667, 0.3124], ["N", 0.8333, 0.5, 0.3124], ["N", 0.0, 0.8333, 0.3124], ["N", 1.0, 0.3333, 0.3124], ["H", 0.3333, 1.0, 0.2937], ["H", 0.1667, 0.1667, 0.2937], ["H", 0.3333, 0.5, 0.2937], ["H", 0.5, 0.8333, 0.2937], ["H", 0.6667, 0.6667, 0.2937], ["H", 0.6667, 0.1667, 0.2937], ["H", 0.8333, 0.5, 0.2937], ["H", 0.0, 0.8333, 0.2937], ["H", 1.0, 0.3333, 0.2937], ["Ga", 1.0, 0.5017, 0.0003], ["Ga", 0.1534, 0.8435, 0.0014], ["Ga", 0.0079, 0.9868, 0.9992], ["Ga", 0.1651, 0.337, 0.9988], ["Ga", 0.3367, 0.6684, 0.0001], ["Ga", 0.3338, 0.1689, 0.007], ["Ga", 0.5098, 0.5029, 0.9982], ["Ga", 0.6657, 0.8351, 0.9996], ["Ga", 0.4946, 0.994, 0.0003], ["Ga", 0.6671, 0.3305, 0.0076], ["Ga", 0.8426, 0.6776, 0.9995], ["Ga", 0.8387, 0.1678, 0.9983], ["N", 0.167, 0.6742, 0.0094], ["N", 0.332, 0.0009, 0.012], ["N", 0.1651, 0.168, 0.01], ["N", 0.3366, 0.4987, 0.01], ["N", 0.5006, 0.8333, 0.0127], ["N", 0.5015, 0.3344, 0.0128], ["N", 0.6697, 0.6701, 0.0108], ["N", 0.8408, 0.001, 0.009], ["N", 0.6668, 0.1615, 0.0105], ["N", 0.8321, 0.5009, 0.0111], ["N", 0.9936, 0.8302, 0.0167], ["N", 0.0002, 0.335, 0.0119], ["Ga", 0.1672, 0.6681, 0.0473], ["Ga", 0.333, 0.9979, 0.0488], ["Ga", 0.1635, 0.1664, 0.0482], ["Ga", 0.334, 0.4999, 0.047], ["Ga", 0.5004, 0.8325, 0.0482], ["Ga", 0.5, 0.3355, 0.0496], ["Ga", 0.6679, 0.6678, 0.0471], ["Ga", 0.8344, 0.9993, 0.0468], ["Ga", 0.6672, 0.1635, 0.0484], ["Ga", 0.836, 0.5037, 0.0484], ["Ga", 0.999, 0.833, 0.0504], ["Ga", 0.9999, 0.3333, 0.0477], ["N", 0.0, 0.5, 0.0594], ["N", 0.1667, 0.8333, 0.0594], ["N", 0.0, 0.0, 0.0594], ["N", 0.1667, 0.3333, 0.0594], ["N", 0.3333, 0.6667, 0.0594], ["N", 0.3333, 0.1667, 0.0594], ["N", 0.5, 0.5, 0.0594], ["N", 0.6667, 0.8333, 0.0594], ["N", 0.5, 0.0, 0.0594], ["N", 0.6667, 0.3333, 0.0594], ["N", 0.8333, 0.6667, 0.0594], ["N", 0.8333, 0.1667, 0.0594], ["Ga", 0.0, 0.5, 0.0953], ["Ga", 0.1667, 0.8333, 0.0953], ["Ga", 0.0, 0.0, 0.0953], ["Ga", 0.1667, 0.3333, 0.0953], ["Ga", 0.3333, 0.6667, 0.0953], ["Ga", 0.3333, 0.1667, 0.0953], ["Ga", 0.5, 0.5, 0.0953], ["Ga", 0.6667, 0.8333, 0.0953], ["Ga", 0.5, 0.0, 0.0953], ["Ga", 0.6667, 0.3333, 0.0953], ["Ga", 0.8333, 0.6667, 0.0953], ["Ga", 0.8333, 0.1667, 0.0953], ["N", 0.1667, 0.6667, 0.107], ["N", 0.3333, 1.0, 0.107], ["N", 0.1667, 0.1667, 0.107], ["N", 0.3333, 0.5, 0.107], ["N", 0.5, 0.8333, 0.107], ["N", 0.5, 0.3333, 0.107], ["N", 0.6667, 0.6667, 0.107], ["N", 0.8333, 1.0, 0.107], ["N", 0.6667, 0.1667, 0.107], ["N", 0.8333, 0.5, 0.107], ["N", 0.0, 0.8333, 0.107], ["N", 1.0, 0.3333, 0.107], ["Ga", 0.1667, 0.6667, 0.1429], ["Ga", 0.3333, 1.0, 0.1429], ["Ga", 0.1667, 0.1667, 0.1429], ["Ga", 0.3333, 0.5, 0.1429], ["Ga", 0.5, 0.8333, 0.1429], ["Ga", 0.5, 0.3333, 0.1429], ["Ga", 0.6667, 0.6667, 0.1429], ["Ga", 0.8333, 1.0, 0.1429], ["Ga", 0.6667, 0.1667, 0.1429], ["Ga", 0.8333, 0.5, 0.1429], ["Ga", 0.0, 0.8333, 0.1429], ["Ga", 1.0, 0.3333, 0.1429], ["N", 0.0, 0.5, 0.1547], ["N", 0.1667, 0.8333, 0.1547], ["N", 0.0, 0.0, 0.1547], ["N", 0.1667, 0.3333, 0.1547], ["N", 0.3333, 0.6667, 0.1547], ["N", 0.3333, 0.1667, 0.1547], ["N", 0.5, 0.5, 0.1547], ["N", 0.6667, 0.8333, 0.1547], ["N", 0.5, 0.0, 0.1547], ["N", 0.6667, 0.3333, 0.1547], ["N", 0.8333, 0.6667, 0.1547], ["N", 0.8333, 0.1667, 0.1547], ["Ga", 0.0, 0.5, 0.1906], ["Ga", 0.1667, 0.8333, 0.1906], ["Ga", 0.0, 0.0, 0.1906], ["Ga", 0.1667, 0.3333, 0.1906], ["Ga", 0.3333, 0.6667, 0.1906], ["Ga", 0.3333, 0.1667, 0.1906], ["Ga", 0.5, 0.5, 0.1906], ["Ga", 0.6667, 0.8333, 0.1906], ["Ga", 0.5, 0.0, 0.1906], ["Ga", 0.6667, 0.3333, 0.1906], ["Ga", 0.8333, 0.6667, 0.1906], ["Ga", 0.8333, 0.1667, 0.1906], ["N", 0.1667, 0.6667, 0.2023], ["N", 0.3333, 1.0, 0.2023], ["N", 0.1667, 0.1667, 0.2023], ["N", 0.3333, 0.5, 0.2023], ["N", 0.5, 0.8333, 0.2023], ["N", 0.5, 0.3333, 0.2023], ["N", 0.6667, 0.6667, 0.2023], ["N", 0.8333, 1.0, 0.2023], ["N", 0.6667, 0.1667, 0.2023], ["N", 0.8333, 0.5, 0.2023], ["N", 0.0, 0.8333, 0.2023], ["N", 1.0, 0.3333, 0.2023], ["H", 0.3333, 1.0, 0.221], ["H", 0.1667, 0.1667, 0.221], ["H", 0.3333, 0.5, 0.221], ["H", 0.5, 0.8333, 0.221], ["H", 0.6667, 0.6667, 0.221], ["H", 0.6667, 0.1667, 0.221], ["H", 0.8333, 0.5, 0.221], ["H", 0.0, 0.8333, 0.221], ["H", 1.0, 0.3333, 0.221], ["Si", 0.6933, 0.6356, 0.8972], ["O", 0.9936, 0.4821, 0.9659], ["O", 0.3061, 0.6507, 0.5495], ["Ba", 0.2747, 0.6289, 0.6382], ["Ba", 0.4508, 0.6527, 0.7688], ["Ba", 0.9348, 0.5473, 0.6905], ["N", 0.0319, 0.3346, 0.6901], ["O", 0.2173, 0.7377, 0.6815], ["Ba", 0.4992, 0.3155, 0.6926], ["O", 0.9636, 0.5063, 0.5484], ["O", 0.8378, 0.3089, 0.7242], ["N", 0.6227, 0.4047, 0.8148], ["Ba", 0.7745, 0.9518, 0.6688], ["Ba", 0.872, 0.2921, 0.6384], ["N", 0.1311, 0.3603, 0.6408], ["O", 0.7117, 0.147, 0.7726], ["O", 0.3258, 0.8698, 0.7241], ["Ba", 0.2026, 0.6334, 0.8188], ["Si", 0.9864, 0.1272, 0.8698], ["N", 0.4171, 0.3567, 0.7861], ["O", 0.3884, 0.2377, 0.7397], ["Si", 0.5037, 0.7637, 0.9], ["O", 0.7069, 0.6597, 0.8678], ["N", 0.1142, 0.6, 0.602], ["Ba", 0.2961, 0.2471, 0.6296], ["O", 0.6661, 0.5988, 0.7749], ["O", 0.6414, 0.8516, 0.9655], ["Ba", 0.8141, 0.3085, 0.8256], ["Ba", 0.9071, 0.8863, 0.5709], ["Ba", 0.1302, 0.11, 0.7122], ["O", 0.4786, 0.0285, 0.5495], ["O", 0.8288, 0.6502, 0.5481], ["O", 0.6304, 0.7288, 0.9106], ["Si", 0.4947, 0.8385, 0.9547], ["N", 0.9337, 0.7401, 0.9675], ["O", 0.8606, 0.1986, 0.9641], ["Ba", 0.9741, 0.783, 0.8644], ["Ba", 0.503, 0.6317, 0.5707], ["Ba", 0.0959, 0.8802, 0.649], ["N", 0.8272, 0.5231, 0.5911], ["O", 0.3609, 0.6865, 0.9657], ["O", 0.5739, 0.8759, 0.8781], ["Ba", 0.731, 0.1011, 0.9036], ["Si", 0.6187, 0.8514, 0.6195], ["Ba", 0.678, 0.8591, 0.8382], ["N", 0.9291, 0.6027, 0.6403], ["O", 0.5372, 0.2977, 0.6486], ["O", 0.3725, 0.6111, 0.8922], ["O", 0.9575, 0.0095, 0.8484], ["Si", 0.5752, 0.0502, 0.7908], ["N", 0.161, 0.9995, 0.5388], ["O", 0.28, 0.3439, 0.6814], ["O", 0.9113, 0.1818, 0.55], ["Ba", 0.7595, 0.5022, 0.9448], ["Si", 0.2354, 0.864, 0.7001], ["O", 0.8503, 0.694, 0.909], ["O", 0.5885, 0.4744, 0.9052], ["Ba", 0.9858, 0.2688, 0.7601], ["O", 0.0552, 0.611, 0.8515], ["O", 0.8858, 0.1998, 0.8652], ["O", 0.356, 0.2022, 0.8295], ["O", 0.2739, 0.9997, 0.6177], ["Si", 0.1205, 0.2903, 0.6685], ["Ba", 0.6585, 0.3536, 0.7544], ["O", 0.0756, 0.8326, 0.7081], ["Ba", 0.6864, 0.0602, 0.5728], ["Si", 0.3067, 0.2895, 0.7598], ["Ba", 0.6571, 0.5428, 0.6261], ["Ba", 0.1395, 0.2042, 0.815], ["O", 0.7126, 0.7969, 0.6041], ["O", 0.8706, 0.0863, 0.7165], ["O", 0.0566, 0.4007, 0.8049], ["O", 0.4426, 0.414, 0.5977], ["Ba", 0.4873, 0.0529, 0.6452], ["Ba", 0.4236, 0.2389, 0.5672], ["Si", 0.9644, 0.5836, 0.611], ["O", 0.1479, 0.2592, 0.8678], ["O", 0.693, 0.8541, 0.5495], ["O", 0.5448, 0.4809, 0.9664], ["Ba", 0.3825, 0.4863, 0.9356], ["O", 0.0522, 0.1136, 0.6667], ["N", 0.4746, 0.128, 0.791], ["O", 0.2865, 0.4154, 0.7466], ["O", 0.5605, 0.7438, 0.7271], ["O", 0.7431, 0.1582, 0.6829], ["O", 0.4651, 0.958, 0.9672], ["O", 0.1403, 0.3461, 0.9643], ["O", 0.4769, 0.8117, 0.6028], ["Ba", 0.318, 0.5675, 0.7058], ["O", 0.6392, 0.0425, 0.8174], ["O", 0.3097, 0.0144, 0.6852], ["N", 0.0639, 0.8874, 0.9712], ["O", 0.7167, 0.5163, 0.7136], ["O", 0.5652, 0.7538, 0.645], ["Ba", 0.5955, 0.9866, 0.7307], ["Si", 0.8279, 0.5111, 0.5602], ["Ba", 0.2741, 0.8325, 0.5766], ["Ba", 0.8759, 0.907, 0.9382], ["Ba", 0.268, 0.9799, 0.7619], ["Si", 0.5723, 0.5056, 0.7984], ["O", 0.9375, 0.0491, 0.8967], ["Ba", 0.7772, 0.7311, 0.733], ["Si", 0.9971, 0.344, 0.954], ["O", 0.33, 0.3793, 0.5401], ["O", 0.4778, 0.8939, 0.7782], ["Si", 0.8738, 0.225, 0.7032], ["O", 0.9908, 0.3612, 0.9248], ["O", 0.6848, 0.3702, 0.5498], ["O", 0.5256, 0.6012, 0.815], ["Ba", 0.4662, 0.4182, 0.8578], ["Ba", 0.1684, 0.7512, 0.9463], ["N", 0.4763, 0.8408, 0.9246], ["Ba", 0.1031, 0.456, 0.8821], ["Ba", 0.1134, 0.418, 0.57], ["N", 0.1487, 0.1482, 0.767], ["Si", 0.4645, 0.2545, 0.8063], ["N", 0.7107, 0.0261, 0.6267]]}, "structure_after_r2scan": {"lattice_angstrom": [[9.567, 5.524, 0.0], [-9.567, 5.524, 0.0], [0.0, 0.0, 54.508]], "sites_fractional": [["Ga", 0.0002, 0.5073, 0.5146], ["Ga", 0.1629, 0.8527, 0.5151], ["Ga", 0.0161, 0.0015, 0.5146], ["Ga", 0.1886, 0.3431, 0.5129], ["Ga", 0.3309, 0.6725, 0.5165], ["Ga", 0.3086, 0.1437, 0.5138], ["Ga", 0.4763, 0.4811, 0.5135], ["Ga", 0.6711, 0.8355, 0.5165], ["Ga", 0.5001, 0.0037, 0.5168], ["Ga", 0.6701, 0.3323, 0.515], ["Ga", 0.8256, 0.6603, 0.5131], ["Ga", 0.8526, 0.1711, 0.5178], ["N", 0.1651, 0.6786, 0.5047], ["N", 0.3382, 0.9984, 0.5012], ["N", 0.1649, 0.1723, 0.5004], ["N", 0.335, 0.5146, 0.5004], ["N", 0.5035, 0.8375, 0.5048], ["N", 0.4933, 0.3197, 0.5046], ["N", 0.6539, 0.656, 0.5046], ["N", 0.8424, 0.0005, 0.5043], ["N", 0.6774, 0.1678, 0.5052], ["N", 0.8307, 0.4969, 0.5019], ["N", 0.9883, 0.8254, 0.5014], ["N", 0.0135, 0.3436, 0.5048], ["Ga", 0.1672, 0.6692, 0.4681], ["Ga", 0.3346, 0.9994, 0.4665], ["Ga", 0.1661, 0.1671, 0.4657], ["Ga", 0.3334, 0.5025, 0.4658], ["Ga", 0.5002, 0.8339, 0.4684], ["Ga", 0.4993, 0.3307, 0.4677], ["Ga", 0.6645, 0.6659, 0.4678], ["Ga", 0.835, 0.0003, 0.4681], ["Ga", 0.6681, 0.1659, 0.4685], ["Ga", 0.8331, 0.4996, 0.4666], ["Ga", 0.9989, 0.8324, 0.4664], ["Ga", 0.0016, 0.3344, 0.468], ["N", 0.0, 0.5, 0.4554], ["N", 0.1667, 0.8333, 0.4554], ["N", 0.0, 0.0, 0.4554], ["N", 0.1667, 0.3333, 0.4554], ["N", 0.3333, 0.6667, 0.4554], ["N", 0.3333, 0.1667, 0.4554], ["N", 0.5, 0.5, 0.4554], ["N", 0.6667, 0.8333, 0.4554], ["N", 0.5, 0.0, 0.4554], ["N", 0.6667, 0.3333, 0.4554], ["N", 0.8333, 0.6667, 0.4554], ["N", 0.8333, 0.1667, 0.4554], ["Ga", 0.0, 0.5, 0.4194], ["Ga", 0.1667, 0.8333, 0.4194], ["Ga", 0.0, 0.0, 0.4194], ["Ga", 0.1667, 0.3333, 0.4194], ["Ga", 0.3333, 0.6667, 0.4194], ["Ga", 0.3333, 0.1667, 0.4194], ["Ga", 0.5, 0.5, 0.4194], ["Ga", 0.6667, 0.8333, 0.4194], ["Ga", 0.5, 0.0, 0.4194], ["Ga", 0.6667, 0.3333, 0.4194], ["Ga", 0.8333, 0.6667, 0.4194], ["Ga", 0.8333, 0.1667, 0.4194], ["N", 0.1667, 0.6667, 0.4077], ["N", 0.3333, 1.0, 0.4077], ["N", 0.1667, 0.1667, 0.4077], ["N", 0.3333, 0.5, 0.4077], ["N", 0.5, 0.8333, 0.4077], ["N", 0.5, 0.3333, 0.4077], ["N", 0.6667, 0.6667, 0.4077], ["N", 0.8333, 1.0, 0.4077], ["N", 0.6667, 0.1667, 0.4077], ["N", 0.8333, 0.5, 0.4077], ["N", 0.0, 0.8333, 0.4077], ["N", 1.0, 0.3333, 0.4077], ["Ga", 0.1667, 0.6667, 0.3718], ["Ga", 0.3333, 1.0, 0.3718], ["Ga", 0.1667, 0.1667, 0.3718], ["Ga", 0.3333, 0.5, 0.3718], ["Ga", 0.5, 0.8333, 0.3718], ["Ga", 0.5, 0.3333, 0.3718], ["Ga", 0.6667, 0.6667, 0.3718], ["Ga", 0.8333, 1.0, 0.3718], ["Ga", 0.6667, 0.1667, 0.3718], ["Ga", 0.8333, 0.5, 0.3718], ["Ga", 0.0, 0.8333, 0.3718], ["Ga", 1.0, 0.3333, 0.3718], ["N", 0.0, 0.5, 0.3601], ["N", 0.1667, 0.8333, 0.3601], ["N", 0.0, 0.0, 0.3601], ["N", 0.1667, 0.3333, 0.3601], ["N", 0.3333, 0.6667, 0.3601], ["N", 0.3333, 0.1667, 0.3601], ["N", 0.5, 0.5, 0.3601], ["N", 0.6667, 0.8333, 0.3601], ["N", 0.5, 0.0, 0.3601], ["N", 0.6667, 0.3333, 0.3601], ["N", 0.8333, 0.6667, 0.3601], ["N", 0.8333, 0.1667, 0.3601], ["Ga", 0.0, 0.5, 0.3242], ["Ga", 0.1667, 0.8333, 0.3242], ["Ga", 0.0, 0.0, 0.3242], ["Ga", 0.1667, 0.3333, 0.3242], ["Ga", 0.3333, 0.6667, 0.3242], ["Ga", 0.3333, 0.1667, 0.3242], ["Ga", 0.5, 0.5, 0.3242], ["Ga", 0.6667, 0.8333, 0.3242], ["Ga", 0.5, 0.0, 0.3242], ["Ga", 0.6667, 0.3333, 0.3242], ["Ga", 0.8333, 0.6667, 0.3242], ["Ga", 0.8333, 0.1667, 0.3242], ["N", 0.1667, 0.6667, 0.3124], ["N", 0.3333, 1.0, 0.3124], ["N", 0.1667, 0.1667, 0.3124], ["N", 0.3333, 0.5, 0.3124], ["N", 0.5, 0.8333, 0.3124], ["N", 0.5, 0.3333, 0.3124], ["N", 0.6667, 0.6667, 0.3124], ["N", 0.8333, 1.0, 0.3124], ["N", 0.6667, 0.1667, 0.3124], ["N", 0.8333, 0.5, 0.3124], ["N", 0.0, 0.8333, 0.3124], ["N", 1.0, 0.3333, 0.3124], ["H", 0.3333, 1.0, 0.2937], ["H", 0.1667, 0.1667, 0.2937], ["H", 0.3333, 0.5, 0.2937], ["H", 0.5, 0.8333, 0.2937], ["H", 0.6667, 0.6667, 0.2937], ["H", 0.6667, 0.1667, 0.2937], ["H", 0.8333, 0.5, 0.2937], ["H", 0.0, 0.8333, 0.2937], ["H", 1.0, 0.3333, 0.2937], ["Ga", 0.9947, 0.4974, 0.0006], ["Ga", 0.1565, 0.844, 0.0016], ["Ga", 0.0105, 0.9879, 0.9994], ["Ga", 0.1652, 0.3337, 0.999], ["Ga", 0.3342, 0.6658, 0.0006], ["Ga", 0.3473, 0.1741, 0.0002], ["Ga", 0.5092, 0.5026, 0.9987], ["Ga", 0.6643, 0.8333, 0.9993], ["Ga", 0.4957, 0.9941, 0.9997], ["Ga", 0.6536, 0.3199, 0.9978], ["Ga", 0.8426, 0.6734, 0.9998], ["Ga", 0.8355, 0.1661, 0.9985], ["N", 0.1647, 0.6712, 0.0097], ["N", 0.3335, 0.0013, 0.0117], ["N", 0.1708, 0.167, 0.0095], ["N", 0.3348, 0.4982, 0.0105], ["N", 0.4996, 0.8314, 0.0125], ["N", 0.5025, 0.3389, 0.0134], ["N", 0.6713, 0.6715, 0.011], ["N", 0.8401, 0.9991, 0.0089], ["N", 0.6659, 0.1583, 0.0108], ["N", 0.8269, 0.4947, 0.0107], ["N", 0.9948, 0.8295, 0.0165], ["N", 1.0, 0.3325, 0.0119], ["Ga", 0.1662, 0.6675, 0.0471], ["Ga", 0.3338, 0.0006, 0.0479], ["Ga", 0.1673, 0.1667, 0.047], ["Ga", 0.3342, 0.4991, 0.047], ["Ga", 0.5006, 0.8336, 0.0479], ["Ga", 0.5008, 0.3347, 0.0482], ["Ga", 0.6676, 0.6674, 0.047], ["Ga", 0.8344, 0.9995, 0.0465], ["Ga", 0.6668, 0.1662, 0.047], ["Ga", 0.8313, 0.4992, 0.047], ["Ga", 0.9986, 0.8325, 0.0501], ["Ga", 0.9998, 0.3329, 0.0476], ["N", 0.0, 0.5, 0.0594], ["N", 0.1667, 0.8333, 0.0594], ["N", 0.0, 0.0, 0.0594], ["N", 0.1667, 0.3333, 0.0594], ["N", 0.3333, 0.6667, 0.0594], ["N", 0.3333, 0.1667, 0.0594], ["N", 0.5, 0.5, 0.0594], ["N", 0.6667, 0.8333, 0.0594], ["N", 0.5, 0.0, 0.0594], ["N", 0.6667, 0.3333, 0.0594], ["N", 0.8333, 0.6667, 0.0594], ["N", 0.8333, 0.1667, 0.0594], ["Ga", 0.0, 0.5, 0.0953], ["Ga", 0.1667, 0.8333, 0.0953], ["Ga", 0.0, 0.0, 0.0953], ["Ga", 0.1667, 0.3333, 0.0953], ["Ga", 0.3333, 0.6667, 0.0953], ["Ga", 0.3333, 0.1667, 0.0953], ["Ga", 0.5, 0.5, 0.0953], ["Ga", 0.6667, 0.8333, 0.0953], ["Ga", 0.5, 0.0, 0.0953], ["Ga", 0.6667, 0.3333, 0.0953], ["Ga", 0.8333, 0.6667, 0.0953], ["Ga", 0.8333, 0.1667, 0.0953], ["N", 0.1667, 0.6667, 0.107], ["N", 0.3333, 1.0, 0.107], ["N", 0.1667, 0.1667, 0.107], ["N", 0.3333, 0.5, 0.107], ["N", 0.5, 0.8333, 0.107], ["N", 0.5, 0.3333, 0.107], ["N", 0.6667, 0.6667, 0.107], ["N", 0.8333, 1.0, 0.107], ["N", 0.6667, 0.1667, 0.107], ["N", 0.8333, 0.5, 0.107], ["N", 0.0, 0.8333, 0.107], ["N", 1.0, 0.3333, 0.107], ["Ga", 0.1667, 0.6667, 0.1429], ["Ga", 0.3333, 1.0, 0.1429], ["Ga", 0.1667, 0.1667, 0.1429], ["Ga", 0.3333, 0.5, 0.1429], ["Ga", 0.5, 0.8333, 0.1429], ["Ga", 0.5, 0.3333, 0.1429], ["Ga", 0.6667, 0.6667, 0.1429], ["Ga", 0.8333, 1.0, 0.1429], ["Ga", 0.6667, 0.1667, 0.1429], ["Ga", 0.8333, 0.5, 0.1429], ["Ga", 0.0, 0.8333, 0.1429], ["Ga", 1.0, 0.3333, 0.1429], ["N", 0.0, 0.5, 0.1547], ["N", 0.1667, 0.8333, 0.1547], ["N", 0.0, 0.0, 0.1547], ["N", 0.1667, 0.3333, 0.1547], ["N", 0.3333, 0.6667, 0.1547], ["N", 0.3333, 0.1667, 0.1547], ["N", 0.5, 0.5, 0.1547], ["N", 0.6667, 0.8333, 0.1547], ["N", 0.5, 0.0, 0.1547], ["N", 0.6667, 0.3333, 0.1547], ["N", 0.8333, 0.6667, 0.1547], ["N", 0.8333, 0.1667, 0.1547], ["Ga", 0.0, 0.5, 0.1906], ["Ga", 0.1667, 0.8333, 0.1906], ["Ga", 0.0, 0.0, 0.1906], ["Ga", 0.1667, 0.3333, 0.1906], ["Ga", 0.3333, 0.6667, 0.1906], ["Ga", 0.3333, 0.1667, 0.1906], ["Ga", 0.5, 0.5, 0.1906], ["Ga", 0.6667, 0.8333, 0.1906], ["Ga", 0.5, 0.0, 0.1906], ["Ga", 0.6667, 0.3333, 0.1906], ["Ga", 0.8333, 0.6667, 0.1906], ["Ga", 0.8333, 0.1667, 0.1906], ["N", 0.1667, 0.6667, 0.2023], ["N", 0.3333, 1.0, 0.2023], ["N", 0.1667, 0.1667, 0.2023], ["N", 0.3333, 0.5, 0.2023], ["N", 0.5, 0.8333, 0.2023], ["N", 0.5, 0.3333, 0.2023], ["N", 0.6667, 0.6667, 0.2023], ["N", 0.8333, 1.0, 0.2023], ["N", 0.6667, 0.1667, 0.2023], ["N", 0.8333, 0.5, 0.2023], ["N", 0.0, 0.8333, 0.2023], ["N", 1.0, 0.3333, 0.2023], ["H", 0.3333, 1.0, 0.221], ["H", 0.1667, 0.1667, 0.221], ["H", 0.3333, 0.5, 0.221], ["H", 0.5, 0.8333, 0.221], ["H", 0.6667, 0.6667, 0.221], ["H", 0.6667, 0.1667, 0.221], ["H", 0.8333, 0.5, 0.221], ["H", 0.0, 0.8333, 0.221], ["H", 1.0, 0.3333, 0.221], ["Si", 0.6964, 0.6424, 0.8965], ["O", 0.9946, 0.4798, 0.9661], ["O", 0.3055, 0.6434, 0.5496], ["Ba", 0.2686, 0.6023, 0.6397], ["Ba", 0.4241, 0.6548, 0.7675], ["Ba", 0.9217, 0.5267, 0.6934], ["N", 0.0187, 0.3007, 0.6875], ["O", 0.2093, 0.7095, 0.6859], ["Ba", 0.4929, 0.293, 0.6942], ["O", 0.9678, 0.5077, 0.5486], ["O", 0.8544, 0.3058, 0.7247], ["N", 0.6121, 0.4185, 0.8164], ["Ba", 0.7788, 0.9355, 0.6692], ["Ba", 0.8785, 0.2787, 0.6404], ["N", 0.134, 0.3304, 0.6402], ["O", 0.6588, 0.0938, 0.765], ["O", 0.2883, 0.8141, 0.7318], ["Ba", 0.223, 0.6191, 0.8223], ["Si", 0.9824, 0.1293, 0.8709], ["N", 0.4054, 0.345, 0.7872], ["O", 0.3764, 0.2223, 0.7418], ["Si", 0.5033, 0.7636, 0.8989], ["O", 0.7069, 0.6638, 0.867], ["N", 0.1104, 0.5795, 0.6032], ["Ba", 0.2983, 0.2238, 0.629], ["O", 0.6377, 0.6063, 0.7768], ["O", 0.6379, 0.8474, 0.9648], ["Ba", 0.8195, 0.3263, 0.8295], ["Ba", 0.9038, 0.8651, 0.5732], ["Ba", 0.1226, 0.0863, 0.7145], ["O", 0.4787, 0.0198, 0.5501], ["O", 0.8305, 0.6479, 0.5474], ["O", 0.6369, 0.7397, 0.9093], ["Si", 0.4879, 0.8287, 0.9546], ["N", 0.9301, 0.7386, 0.9672], ["O", 0.8631, 0.1943, 0.9642], ["Ba", 0.9734, 0.7836, 0.8639], ["Ba", 0.4999, 0.6201, 0.5717], ["Ba", 0.0994, 0.8561, 0.6531], ["N", 0.834, 0.5322, 0.591], ["O", 0.3557, 0.6797, 0.9665], ["O", 0.5733, 0.8871, 0.8787], ["Ba", 0.7368, 0.0994, 0.9072], ["Si", 0.6142, 0.8335, 0.621], ["Ba", 0.6705, 0.8636, 0.8382], ["N", 0.9262, 0.5867, 0.6414], ["O", 0.5349, 0.2786, 0.6498], ["O", 0.3835, 0.6116, 0.8879], ["O", 0.9493, 0.0118, 0.8492], ["Si", 0.5724, 0.0425, 0.7915], ["N", 0.1607, 0.9995, 0.5388], ["O", 0.2735, 0.3162, 0.6827], ["O", 0.9013, 0.1806, 0.5504], ["Ba", 0.7481, 0.5026, 0.9454], ["Si", 0.2259, 0.8316, 0.7055], ["O", 0.8538, 0.6998, 0.9079], ["O", 0.59, 0.4821, 0.9049], ["Ba", 0.9455, 0.223, 0.7633], ["O", 0.0518, 0.6041, 0.8524], ["O", 0.882, 0.2031, 0.8678], ["O", 0.3533, 0.1981, 0.8314], ["O", 0.2706, 0.9716, 0.62], ["Si", 0.1182, 0.2593, 0.6682], ["Ba", 0.6433, 0.3424, 0.7572], ["O", 0.0681, 0.8148, 0.7087], ["Ba", 0.6824, 0.0412, 0.5744], ["Si", 0.2921, 0.2742, 0.7616], ["Ba", 0.6551, 0.5297, 0.6278], ["Ba", 0.1364, 0.2033, 0.8165], ["O", 0.7064, 0.7799, 0.6048], ["O", 0.8652, 0.068, 0.7182], ["O", 0.0483, 0.3956, 0.806], ["O", 0.4459, 0.4005, 0.5978], ["Ba", 0.4905, 0.0324, 0.6476], ["Ba", 0.4297, 0.2331, 0.5666], ["Si", 0.9633, 0.5721, 0.6119], ["O", 0.1437, 0.2612, 0.8678], ["O", 0.6949, 0.8436, 0.5499], ["O", 0.5422, 0.5028, 0.9659], ["Ba", 0.3789, 0.4906, 0.9357], ["O", 0.0552, 0.0833, 0.6673], ["N", 0.4946, 0.1421, 0.794], ["O", 0.2712, 0.3981, 0.7481], ["O", 0.5399, 0.7285, 0.7262], ["O", 0.7304, 0.1357, 0.6858], ["O", 0.4617, 0.951, 0.9664], ["O", 0.1418, 0.3458, 0.9645], ["O", 0.4708, 0.7926, 0.6046], ["Ba", 0.2946, 0.5315, 0.7071], ["O", 0.6885, 0.069, 0.8128], ["O", 0.3308, 0.9874, 0.6932], ["N", 0.0587, 0.8803, 0.9708], ["O", 0.7059, 0.502, 0.7162], ["O", 0.5634, 0.7349, 0.6463], ["Ba", 0.5664, 0.9688, 0.7236], ["Si", 0.8316, 0.5115, 0.5602], ["Ba", 0.274, 0.8193, 0.5793], ["Ba", 0.8782, 0.906, 0.9388], ["Ba", 0.2708, 0.9728, 0.7676], ["Si", 0.5454, 0.5042, 0.7996], ["O", 0.9417, 0.0521, 0.8977], ["Ba", 0.7567, 0.7218, 0.7346], ["Si", 0.9977, 0.3418, 0.9545], ["O", 0.3327, 0.3766, 0.5398], ["O", 0.4462, 0.875, 0.7895], ["Si", 0.871, 0.2059, 0.7042], ["O", 0.9898, 0.3568, 0.9253], ["O", 0.6889, 0.3708, 0.5497], ["O", 0.4798, 0.5863, 0.8158], ["Ba", 0.4559, 0.4242, 0.8594], ["Ba", 0.164, 0.7437, 0.9467], ["N", 0.4545, 0.8135, 0.9246], ["Ba", 0.1043, 0.4585, 0.884], ["Ba", 0.1099, 0.4068, 0.5702], ["N", 0.1363, 0.1306, 0.7691], ["Si", 0.4648, 0.2577, 0.8088], ["N", 0.7064, 0.0087, 0.628]]}, "definitions": "The barrier for holes is the channel's valence edge less the insulator's, and that for electrons is the insulator's conduction edge less the channel's. By our own rule, the glass's valence edge passes over one filled level for every 20 anions, which in oxides usually puts it 0.2 to 0.7 eV under the highest, and with nitrogen can put it further. Its conduction edge passes over up to as many empty levels that are spread over fewer than ten atoms.", "run_times": ["r²SCAN and HSE06 on the channel's crystal (4 atoms): 11 s on 16 vCPUs (Intel Xeon).", "melt, quench and vibrations of the glass with PET-MAD, 6 runs (94 atoms): 1,918 to 2,191 s each on 4 vCPUs (AMD EPYC).", "r²SCAN relaxation of the glass in the DFT code, 6 runs (94 atoms): 501 to 1,686 s each on 16 vCPUs (AMD EPYC, Intel Xeon).", "levels of the glass in the DFT code, once with HSE06 and twice with dielectric-dependent PBE0, 6 runs (94 atoms): 224 to 385 s each on 16 vCPUs (AMD EPYC, Intel Xeon).", "melt and quench of the insulator on the channel with PET-MAD, 10 runs (285 atoms): 849 to 1,461 s each on 16 vCPUs (AMD EPYC, Intel Xeon).", "r²SCAN relaxation of the stack in the DFT code, 10 runs (375 atoms): 665 to 3,105 s each on 16 vCPUs (AMD EPYC, Intel Xeon)."]}